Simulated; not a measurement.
{"formula": "Pd6AuZn", "space_group": "P4/mmm", "property": "plasma frequency and Fermi velocity", "method": {"name": "r²SCAN", "program": "The DFT code and BoltzTraP2 26.3.1", "known_error": "In our tests on 28 metals, its plasma frequencies missed the measured ones by 13% in the median and were mostly too high, most of all in the magnets Fe and FeSn, at 1.7 and 2.6 times the measured."}, "notes": ["BoltzTraP2 interpolated the bands from 7446 irreducible k-points. The sums over the Fermi surface are at 300 K, without spin–orbit coupling. The plasma frequency is Drude's, unscreened. All electrons are taken to have one mean free path λ, which isn't calculated. Correlations that make electrons heavier are left out."], "values": {"plasma_frequency_eV": 5.82, "rms_fermi_velocity_1e5_m_per_s": 4.27, "resistivity_times_mean_free_path_1e-16_ohm_m2": 7.74, "lowest_plasma_frequency_eV": 5.75, "highest_plasma_frequency_eV": 5.86, "resistivity_times_mean_free_path_along_best_axis_1e-16_ohm_m2": 7.68, "resistivity_times_mean_free_path_along_worst_axis_1e-16_ohm_m2": 7.87}, "structure": {"cell": {"a": 3.949, "c": 7.7}, "sites": [["Pd", "1a", 0, 0, 0], ["Pd", "1b", 0, 0, 0.5], ["Pd", "4i", 0, 0.5, 0.2594], ["Au", "1c", 0.5, 0.5, 0], ["Zn", "1d", 0.5, 0.5, 0.5]], "relaxed_in": "r²SCAN", "starting_structure": "a calculated one from the Alexandria database"}, "ground_state": {"method": "r²SCAN", "program": "dft", "energy_above_hull_meV_per_atom": 8, "magnetic_order": "none"}, "notes_on_the_results": {"notes": ["The plasma frequency is 5.86 eV in the ab plane and 5.75 along c, with a root mean square of 5.82. On their own k-mesh, these sums have 1.07 states per eV and atom at the Fermi level.", "The resistivity times λ is 7.68 × 10⁻¹⁶ Ω m² in the ab plane and 7.87 along c, with a harmonic mean of 7.74.", "The remaining notes are on the crystal's structure and ground state.", "Another structure of this formula, one from Alexandria in space group C2/m, lies 6 meV per atom below the crystal."]}, "run_times": {"this_property": ["r²SCAN single point with band energies, 2 runs (8 atoms, 384 k-points): 14 s (bands at 168 k-points) and 17 s (bands at 72 k-points) on 4 vCPUs (AMD EPYC).", "r²SCAN single point with band energies, 17 runs (8 atoms, 384 k-points): from 7 s (bands at 405 k-points) to 34 s (bands at 320 k-points) on 16 vCPUs, summing to 4.9 min.", "BoltzTraP2, band interpolation and Boltzmann transport, 5 runs (8 atoms): from 12 s (7 bands, 72 irreducible k-points) to 67 s (8 bands, 2,700 irreducible k-points) on 4 vCPUs (Intel Xeon), summing to 2.1 min.", "BoltzTraP2, band interpolation and Boltzmann transport (8 atoms, 8 bands, 7,446 irreducible k-points): 4.7 min on 32 vCPUs (Intel Xeon).", "Together these used 4.0 vCPU-hours."]}}